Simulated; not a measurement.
{"formula": "Ca2MnO3", "space_group": "Immm", "property": "relaxed structure and formation energy", "method": {"name": "r²SCAN+U (U = 1.7 eV on Mn)", "program": "dft", "known_error": "On oxides and halides with a U in our tests, it missed measured formation enthalpies by 0.03 eV per atom and volumes by 1% on average. Its competing phases and elements may have used any of our builds. Put on one zero, their energies agreed within 0.13 meV per atom in nine of ten, but about one magnetic run in fifty ended in another state."}, "notes": ["A learned potential took the relaxation's first steps, and DFT finished it. No distortion of lower symmetry was looked for, except any that an order of spins or orbitals brings, so the crystal may be unstable against one.", "The hull is built from a list of measured and predicted phases of these elements, in the same method. Most of those were relaxed by a learned potential and then loosely by DFT, which in a few left the potential's cell as it was.", "The energies of the metals with a U, and of O₂, F₂ and Cl₂, each have a shift that is fitted to measured formation enthalpies.", "A label such as O1 counts that element's sites, in the structure's order.", "The formation energy is relative to fcc Ca, Mn's fitted energy and O₂'s fitted energy.", "Its gap is called direct or indirect in the zone of the magnetic cell, which is twice as large as the crystal's primitive cell and folds its bands.", "In our tests on oxides of divalent Mn or Ni, the gap in r²SCAN with a U was mostly too narrow, by up to 1.8 eV.", "r²SCAN+U can choose the wrong magnetic order, or give one to a crystal that really has none."], "structure": {"cell": {"a": 3.298, "b": 4.71, "c": 9.873}, "sites": [["Ca", "4i", 0, 0, 0.3349], ["Mn", "2a", 0, 0, 0], ["O", "2d", 0.5, 0, 0.5], ["O", "4j", 0.5, 0, 0.1582]], "relaxed_in": "r²SCAN+U (U = 1.7 eV on Mn)", "before_relaxation": {"source": "a calculated one from the Alexandria database", "space_group": "Immm", "cell": {"a": 3.338, "b": 4.756, "c": 9.973}, "sites": [["Ca", "4i", 0, 0, 0.3351], ["Mn", "2a", 0, 0, 0], ["O", "2d", 0.5, 0, 0.5], ["O", "4j", 0.5, 0, 0.1587]]}}, "values": {"formation_energy_eV_per_atom": -2.831, "energy_above_hull_meV_per_atom": 21, "band_gap_eV": 3.4, "gap_is_direct": false, "least_direct_gap_eV": 3.48, "density_g_per_cm3": 3.96, "volume_Å3_per_atom": 12.78, "magnetic_order": "antiferromagnetic", "kind_of_order_is_decided_in_this_method": true, "net_moment_μB_per_formula_unit": 0.0, "dimensions_of_bonding": 3, "is_polar": false, "nearest_neighbours_Å": {"Mn–O": 2.27, "Ca–O": 2.32}, "neighbours": {"Ca": "6 O (2 at 2.32, 2 at 2.36 and 2 at 2.40 Å) [CaO₆ octahedron]", "Mn": "6 O (4 at 2.27 and 2 at 2.36 Å) [MnO₆ octahedron, angles 87 to 93°]", "O1": "4 Ca at 2.32 Å and 2 Mn at 2.36 Å", "O2": "2 Mn at 2.27 Å and 4 Ca (2 at 2.36 and 2 at 2.40 Å)"}, "shortest_distances_of_other_pairs_Å": {"Ca–Ca": 3.26, "Mn–Mn": 3.3, "Ca–Mn": 3.31}, "lowest_mixture_of_other_formulas": [{"formula": "CaO", "space_group": "Fm-3m", "share_of_atoms": 0.667, "formation_energy_eV_per_atom": -3.293, "structure_is_from": "the Materials Project"}, {"formula": "MnO", "space_group": "Fm-3m", "share_of_atoms": 0.333, "formation_energy_eV_per_atom": -1.97, "structure_is_from": "the Materials Project"}], "energy_above_that_mixture_meV_per_atom": 21}, "notes_on_the_results": {"notes": ["Through its 6 O, Ca shares edges with 7 Ca and 5 Mn, and corners with 4 Ca (Ca–O–Ca 177 to 180°) and 2 Mn. Through its 6 O, Mn shares edges with 10 Ca and 2 Mn, and corners with 4 Ca and 2 Mn (Mn–O–Mn 180°).", "Another structure of this formula, one from the Materials Project in space group I4/mmm, lies 6 meV per atom above the crystal.", "Occupations of the d shells' natural orbitals, out of 1 for each spin, with U = 1.7 eV on Mn: Mn, majority 1.00 × 4, 0.99 and minority 0.09 × 2, 0.03 × 3."]}, "run_times": {"relaxation_and_ground_state": ["The learned potential PET-OMat, first guess at the structure, which DFT may not use (6 atoms): 12 s on 4 vCPUs (AMD EPYC).", "r²SCAN+U single point, 10 runs (spin-polarised): from 6 s (6 atoms, 192 k-points, light settings) to 18 s (6 atoms, 512 k-points) on 4 vCPUs, summing to 98 s.", "r²SCAN+U single point, 3 runs (spin-polarised): from 8 s (24 atoms, 36 k-points, light settings) to 10 s (24 atoms, 48 k-points, light settings) on 16 vCPUs (AMD EPYC), summing to 26 s.", "r²SCAN+U relaxation (6 atoms, 128 k-points, spin-polarised, 5 steps): 10 s on 4 vCPUs (AMD EPYC).", "r²SCAN+U relaxation (12 atoms, 256 k-points, spin-polarised, 4 steps): 15 s on 16 vCPUs (AMD EPYC).", "r²SCAN+U single point with band energies, 2 runs (12 atoms, 256 k-points, spin-polarised): 16 s (bands at 56 k-points) and 23 s (bands at 136 k-points) on 16 vCPUs (AMD EPYC).", "Together these used 29 vCPU-minutes."]}}